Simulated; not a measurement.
{"formula": "Ag2FeAlO4", "space_group": "P-3m1", "property": "lattice thermal conductivity", "of": {"temperature_K": 300}, "method": {"name": "the phonons' Boltzmann equation with three-phonon, four-phonon and isotope scattering but none by spins, and wave-like tunnelling between branches, on forces from r²SCAN+U", "program": "The DFT code, phono3py 4.13 and FourPhonon 1.3, with our own scripts for the force constants", "known_error": "In our test of r²SCAN near 300 K on 44 crystals that are bonded in three dimensions, it lay typically 13% above single crystals' measured values and 50% above polycrystals', and one in ten was off by a factor of 2. None of those was a metal or a magnet, or held hydrogen."}, "notes": ["The conductivity is a mean over directions, for the perfect lattice as it is at 0 K, whether or not that survives to this temperature.", "The force constants were fitted to the forces in 28 randomly displaced supercells, with Born charges found by perturbation theory with PBEsol+U, on the crystal as relaxed in that, with a U of 3.5 eV on Fe.", "The strongest bonds set the cubic forces' share, which says little of a loosely held atom.", "The carriers' medians are weighted by the heat that each mode carries, and that of the free path needn't be the product of the other two. These medians follow whichever modes still carry the heat, so more scattering can raise them.", "Branches are counted from the lowest at each wavevector.", "The phonons' mesh has 1,445 wavevectors, and a listed mode's share of the heat is that of all its equivalent wavevectors together. The modes nearest Γ also stand for the longer waves that the mesh misses, so their shares, and those of the lowest frequencies, depend on the mesh.", "Tunnelling between branches is in the conductivity, and is left out of the shares of the heat and of the medians.", "The grains' walls are taken to scatter every phonon. The values by axis within one grain include tunnelling.", "The crystal is taken as perfectly ordered, and any mixing of its elements on one kind of site, as in a solid solution, would usually lower the conductivity, and greatly if their masses differ widely.", "An element's sites are numbered in the order in which the structure lists them.", "The heat capacity and the diffusivity too are the vibrations' alone.", "Wavevectors q are in the reciprocal axes of the conventional cell.", "The remaining notes are on the crystal's structure and ground state.", "In our tests on oxides, the gap in r²SCAN with a U missed measured ones by 0.5 eV on average, and was about as often too wide as too narrow.", "r²SCAN+U can choose the wrong magnetic order, or give one to a crystal that really has none."], "structure": {"cell": {"a": 2.955, "c": 12.394}, "sites": [["Ag", "2d", "1/3", "2/3", 0.2543], ["Fe", "1a", 0, 0, 0], ["Al", "1b", 0, 0, 0.5], ["O", "2d", "1/3", "2/3", 0.0857], ["O", "2d", "1/3", "2/3", 0.4245]], "relaxed_in": "r²SCAN+U (U = 2.5 eV on Fe)", "starting_structure": "a calculated one from the Open Quantum Materials Database"}, "values": {"conductivity_W_per_m_K": 26, "conductivity_by_axis_W_per_m_K": {"a": 26, "b": 26, "c": 26}, "isotopically_pure_conductivity_W_per_m_K": 26, "conductivity_in_100_nm_grains_W_per_m_K": 16, "conductivity_by_axis_within_one_100_nm_grain_W_per_m_K": {"a": 18, "b": 18, "c": 13}, "frequency_below_which_heat_is_carried_in_100_nm_grains_cm-1": {"50%": 126, "90%": 332}, "percent_of_heat_by_the_lowest_three_branches_in_100_nm_grains": 23, "lattice_thermal_diffusivity_mm2_per_s": 9.4, "isochoric_heat_capacity_MJ_per_m3_K": 2.74, "heat_carriers": {"median_free_path_nm": 48, "median_speed_km_per_s": 3.8, "median_lifetime_ps": 13, "percent_of_heat_capacity_that_carries_half_the_heat": 3.4}, "frequency_below_which_heat_is_carried_cm-1": {"50%": 95, "90%": 272}, "percent_of_heat_by_frequency_cm-1": {"0 to 50": 17, "50 to 100": 35, "100 to 150": 20, "150 to 200": 10, "200 to 250": 6, "250 to 300": 5, "300 to 350": 3, "350 to 400": 3, "over 400": 3}, "percent_of_heat_by_branch": {"1": 11, "2": 10, "3": 8, "4": 9, "5": 9, "6": 10, "7 to 24": 42}, "modes_that_carry_the_most_heat": [{"branch": 1, "at": "q = (1/17, 0, 0)", "equivalent_wavevectors": 6, "frequency_cm-1": 13, "speed_km_per_s": 1.8, "lifetime_ps": 620, "percent_of_heat": 3.1}, {"branch": 5, "at": "q = (0, 0, 1/5)", "equivalent_wavevectors": 2, "frequency_cm-1": 45, "speed_km_per_s": 8.4, "lifetime_ps": 100, "percent_of_heat": 2.4}, {"branch": 4, "at": "q = (1/17, 0, 1/5)", "equivalent_wavevectors": 6, "frequency_cm-1": 51, "speed_km_per_s": 5.7, "lifetime_ps": 45, "percent_of_heat": 1.7}, {"branch": 6, "at": "q = (1/17, 1/17, 2/5)", "equivalent_wavevectors": 12, "frequency_cm-1": 90, "speed_km_per_s": 6.2, "lifetime_ps": 27, "percent_of_heat": 1.7}, {"branch": 2, "at": "q = (1/17, 1/17, 1/5)", "equivalent_wavevectors": 12, "frequency_cm-1": 47, "speed_km_per_s": 5.4, "lifetime_ps": 29, "percent_of_heat": 1.6}, {"branch": 4, "at": "q = (0, 1/17, 1/5)", "equivalent_wavevectors": 6, "frequency_cm-1": 51, "speed_km_per_s": 5.4, "lifetime_ps": 41, "percent_of_heat": 1.4}, {"branch": 2, "at": "q = (2/17, 0, 1/5)", "equivalent_wavevectors": 6, "frequency_cm-1": 49, "speed_km_per_s": 5.6, "lifetime_ps": 36, "percent_of_heat": 1.0}, {"branch": 2, "at": "q = (0, 0, 1/5)", "equivalent_wavevectors": 2, "frequency_cm-1": 8, "speed_km_per_s": 1.6, "lifetime_ps": 1100, "percent_of_heat": 0.9}], "heat_capacity_weighted_anharmonic_linewidth_percent_of_frequency": 1.2, "cubic_forces_at_classical_thermal_displacements_percent_of_harmonic": 16, "four_phonon_percent_of_heat_carrying_phonons_scattering": 13, "tunnelling_percent_of_conductivity": 1}, "ground_state": {"method": "r²SCAN+U", "program": "dft", "energy_above_hull_meV_per_atom": 18, "magnetic_order": "antiferromagnetic"}, "notes_on_the_results": {"notes": ["The forces are those of the antiferromagnetic state that was calculated, at 0 K. Its spins then have less symmetry than the crystal, so the fit averages the force constants over their domains, and misses the harmonic forces by 2.0%. Heat that the spins carry is left out, and so is their scattering of phonons. That scattering would lower the lattice's part, above all where the spins are disordered. In our test at 300 K, MnF₂, MnO and MnTe, and NiO and Fe₂O₃ with a U, came out at 0.7 to 1.4 times their measured conductivities, but Cr₂O₃ at 3.4 times.", "The conductivity would be 31% higher without four-phonon scattering, and 2% lower in the relaxation-time approximation. The rise without four-phonon scattering is more than those collisions' share suggests, partly since it rests on modes with little other scattering, which are sampled coarsely.", "Our own correction for the longest sound waves, which phono3py's mesh samples poorly, gives 5% of the conductivity.", "By the fitted force constants, the lowest optical mode at Γ is 39 cm⁻¹, moving the atoms mostly perpendicular to c, with 41% of its kinetic energy on O (20% on O1 and 20% on O2), 39% on Fe and 18% on Al; and the lowest mode of the waves that double the cell, at A, is 21 cm⁻¹, moving the atoms mostly perpendicular to c, with 40% of its kinetic energy on Ag, 38% on Fe and 21% on O (21% on O1). Under 40 cm⁻¹ the fit can be off by tens of cm⁻¹, and can hide a weak instability. A mode can be low because its atoms are heavy, so these shares needn't show which atom is held most loosely.", "A separate calculation of its harmonic spectrum, by frozen waves, found no imaginary mode at its own wavevectors."]}, "run_times": {"this_property": ["Drawing of randomly displaced supercells: 2 s on 4 vCPUs (AMD EPYC).", "r²SCAN+U single point, 32 runs (spin-polarised): from 40 s (96 atoms, 2×2×2 k-mesh) to 2.9 min (160 atoms, 2×2×2 k-mesh) on 16 vCPUs (AMD EPYC), summing to 58 min.", "PBEsol+U single point (32 atoms, 24 k-points, spin-polarised): 19 s on 4 vCPUs (AMD EPYC).", "PBEsol+U single point (32 atoms, 108 k-points, spin-polarised): 19 s on 16 vCPUs (AMD EPYC).", "PBEsol+U relaxation (32 atoms, 24 k-points, spin-polarised, 5 steps): 10 s on 16 vCPUs (AMD EPYC).", "PBEsol+U single point with band energies, 3 runs (32 atoms, 108 k-points, spin-polarised): from 22 s (bands at 17 k-points) to 35 s (bands at 69 k-points) on 16 vCPUs (AMD EPYC), summing to 87 s.", "PBEsol+U DFPT permittivity and Born charges with their ground state (32 atoms, 72 k-points, further k-points of its own for the field's response, spin-polarised): 3.1 min on 16 vCPUs (AMD EPYC).", "phono3py and FourPhonon, phonon Boltzmann transport with three-phonon scattering and randomly sampled four-phonon processes, after a fit of force constants to given forces (8 atoms, 1,445 three-phonon q-points): 6.3 min on 16 vCPUs (AMD EPYC).", "Together these used 18 vCPU-hours."]}}